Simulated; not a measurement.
{"formula": "Sc3PdN", "space_group": "Cmcm", "property": "electric field gradients and quadrupole couplings", "method": {"name": "r²SCAN", "program": "dft", "known_error": "These runs use the DFT code's usual PAW data, as the ground state did."}, "notes": ["The gradients are for atoms at rest. Vzz is the tensor's principal value of largest size. A coupling is the size of eQVzz/h, for the isotope's tabulated quadrupole moment Q (Stone, IAEA, INDC(NDS)-0833, 2021). A site's number counts its element's sites in the structure's order.", "The gradients are those of the magnetic state, whose order, uneven filling of the orbitals or slight distortion can give a site a gradient or an asymmetry that the structure's symmetry forbids. Where it makes a site's atoms differ, the largest is given. An NQR line leaves out the hyperfine field of that order, which would split it."], "caution": "Some of these results are doubtful; see the notes after them.", "values": {"sites": {"Sc1": {"Vzz_1e21_V_per_m2": -5.06, "asymmetry": 0.19, "Vzz_axis": "along c", "isotope": "45Sc", "quadrupole_coupling_size_MHz": 26.9, "highest_NQR_line_MHz": 5.75}, "Sc2": {"Vzz_1e21_V_per_m2": 3.41, "asymmetry": 0.3, "Vzz_axis": "at 84° to its shortest bond (to N)", "isotope": "45Sc", "quadrupole_coupling_size_MHz": 18.1, "highest_NQR_line_MHz": 3.85}, "Pd": {"Vzz_1e21_V_per_m2": null}, "N": {"Vzz_1e21_V_per_m2": 0.71, "asymmetry": 0.68, "isotope": "14N", "quadrupole_coupling_size_MHz": 0.351, "highest_NQR_line_MHz": 0.323}}}, "structure": {"cell": {"a": 3.294, "b": 11.788, "c": 8.573}, "sites": [["Sc", "4c", 0, 0.0514, 0.25], ["Sc", "8f", 0, 0.3748, 0.0551], ["Pd", "4c", 0, 0.7451, 0.25], ["N", "4a", 0, 0, 0]], "relaxed_in": "r²SCAN", "starting_structure": "a calculated one from the Open Quantum Materials Database"}, "ground_state": {"method": "r²SCAN", "program": "dft", "energy_above_hull_meV_per_atom": 80, "magnetic_order": "ferromagnetic", "kind_of_order_is_decided_in_this_method": false}, "notes_on_the_results": {"notes": ["In 10²¹ V/m², Vzz comes out as −6.87 (asymmetry 0.26) at Pd. That isn't given as a value, since it's what is left of large parts that cancel, on which our codes have disagreed.", "At N, a coarser mesh of k-points may change the gradient by up to a quarter, or by 0.04 × 10²¹ V/m² where it is small.", "The remaining notes are on the crystal's structure and ground state.", "The magnetic order is undecided, since the lowest states are too close to rank with confidence. DFT often gives a metal weak moments that the real one lacks, so this one's may not be real."]}, "run_times": {"this_property": ["r²SCAN single point with electric field gradients, 2 runs (10 atoms, 2,430 k-points, spin-polarised): 3.8 to 5.5 min each on 16 vCPUs (Intel Xeon).", "r²SCAN single point with electric field gradients on a coarser k-mesh as a check (10 atoms, 1,176 k-points, spin-polarised): 3.6 min on 16 vCPUs (Intel Xeon).", "Together these used 3.5 vCPU-hours."]}}